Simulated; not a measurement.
{"formula": "NaH3Se2O6", "space_group": "P2_1/c", "property": "an insulator's quasiparticle gap, with spin–orbit coupling", "method": {"name": "G₀W₀ with spin–orbit coupling, starting from the crystal as relaxed in r²SCAN", "program": "dft", "run_in": "G₀W₀ with spin–orbit coupling", "as_run": ["G₀W₀ from r²SCAN, by the DFT code, on the structure that r²SCAN relaxed in the DFT code, with the screening's full dependence on frequency and without phonons. Each band edge is then moved as spin–orbit coupling moves it in r²SCAN."], "by_quantity": ["band gap, least direct gap: G₀W₀ from r²SCAN, plus r²SCAN's shift by spin–orbit coupling"], "in_general": "One step of many-body perturbation theory corrects the band edges, usually r²SCAN's. With elements beyond Ni, each then moves as spin–orbit coupling moves it in r²SCAN. Excitons and phonons are left out. On 23 heavy-atom crystals it missed measured gaps by 0.2 eV on average and 0.9 at worst, mostly too wide. Beyond those, CsF's was 0.8 too narrow. Copper's filled d levels make gaps about 1 eV too narrow, probably partly because our basis is incomplete. The DFT code calculates the quasiparticle levels, and r²SCAN's with and without the coupling. Our own scripts extrapolate the first in plane waves and k-points, interpolate them onto the crystal's denser bands, and add the coupling's effect.", "caveats": ["No parameter was fitted to measurement, but r²SCAN is G₀W₀'s usual start here because it came nearest to measured gaps in tests, which may have included this crystal.", "In the real crystal, each H lies in one of two places at random. Here a third of them lie midway between those places, and the rest in one of them."]}, "notes": ["G₀W₀ from r²SCAN, by the DFT code, on the structure that r²SCAN relaxed in the DFT code, with the screening's full dependence on frequency and without phonons. Each band edge is then moved as spin–orbit coupling moves it in r²SCAN."], "caution": "Some of these results are doubtful; see the notes after them.", "structure": {"cell": {"a": 5.804, "b": 4.853, "c": 11.564, "beta": 118.19}, "sites": [["Na", "2a", 0, 0, 0], ["H", "2b", 0.5, 0, 0], ["H", "4e", 0.2774, 0.0424, 0.6653], ["Se", "4e", 0.3274, 0.6195, 0.832], ["O", "4e", 0.1463, 0.7089, 0.1936], ["O", "4e", 0.332, 0.6741, 0.4531], ["O", "4e", 0.3519, 0.2099, 0.6415]], "relaxed_in": "r²SCAN", "starting_structure": "a calculated one from the Materials Cloud three-dimensional crystals database, as copied in the data set Massive Atomic Diversity"}, "values": {"band_gap_by_G₀W₀_plus_r²SCAN's_shift_by_spin–orbit_coupling_in_eV": 7.34, "least_direct_gap_by_G₀W₀_plus_r²SCAN's_shift_by_spin–orbit_coupling_in_eV": 7.49, "excess_of_the_least_direct_gap_over_the_band_gap_by_G₀W₀_plus_r²SCAN's_shift_by_spin–orbit_coupling_in_eV": 0.15}, "notes_on_the_results": {"notes": ["Band gap in G₀W₀, with spin–orbit coupling: 7.34 eV, indirect, from the zone-boundary point k = (0, 0.5, 0.5) to a point near k = (0.5, 0.2, 0). The least direct gap is 7.49 eV, at a point near k = (0.5, 0.24, 0). Here k is in the reciprocal axes of the conventional cell. Without the coupling the band gap is 7.34 eV. The steps and the error that follow are of that gap.", "In r²SCAN, G₀W₀'s two edge states lie 4.75 eV apart. With bare exact exchange in place of r²SCAN's exchange and correlation they would lie 13.5 eV apart, so screening takes back 6.2 eV. The quasiparticles' weights Z are 0.79 at the top and 0.83 at the bottom.", "Convergence: 18 k-points, with the screening and the empty bands cut off at 100 eV, give an unconverged 6.99 eV. Extrapolating the mesh, from 8 and 18 points, changes that by +0.02 eV. Extrapolating the basis, by runs with harder PAW files and cutoffs of up to 260 eV on a coarser mesh, and by a remainder that is fitted to higher cutoffs in small cells, changes it by +0.33 eV. An edge lies between the mesh's points, where the correction is interpolated. The numerical error is about ±0.08 eV, mostly from the basis."], "on_the_method": {"caveats": ["An edge lies between the mesh's points, where the correction is interpolated. The numerical error is about ±0.08 eV, mostly from the basis."], "uncertainty_of_the_calculation": {"band gap": "0.08 eV"}}}, "run_times": {"this_calculation": ["G₀W₀@r²SCAN quasiparticle energies with their ground state, 4 runs (24 atoms): from 14 s (2 k-points, 732 bands, 100 eV screening cutoff) to 44 s (2 k-points, 1,462 bands, 165 eV screening cutoff) on 4 vCPUs (AMD EPYC), summing to 1.9 min.", "G₀W₀@r²SCAN quasiparticle energies with their ground state, 2 runs (24 atoms): 15 s (18 k-points, 732 bands, 100 eV screening cutoff) and 29 s (2 k-points, 2,813 bands, 260 eV screening cutoff) on 16 vCPUs (AMD EPYC).", "r²SCAN single point with band energies, 2 runs (24 atoms, 36 k-points): 9 s (bands at 1 k-point) and 10 s (bands at 7 k-points) on 4 vCPUs (AMD EPYC).", "r²SCAN+SOC single point with band energies (24 atoms, 36 k-points, with a search for the band edges over many further k-points): 29 s on 16 vCPUs (AMD EPYC).", "Together these used 28 vCPU-minutes."]}}